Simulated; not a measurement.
{"formula": "W(BO3)2", "space_group": "C2/m", "property": "electric field gradients and quadrupole couplings", "method": {"name": "r²SCAN+rVV10", "program": "dft", "known_error": "In our tests on 74 crystals, 83 quadrupole couplings of various elements lay typically 10% from the measured ones, and within 25% four times in five, though small ones can be far off."}, "notes": ["The gradients are for atoms at rest. Vzz is the tensor's principal value of largest size. A coupling is the size of eQVzz/h, for the isotope's tabulated quadrupole moment Q (Stone, IAEA, INDC(NDS)-0833, 2021). A site's number counts its element's sites in the structure's order.", "Spin–orbit coupling is left out, which can move the gradients at and beside W. In our tests it moved some heavy elements' by next to nothing, and Bi's in Bi₂Se₃ by over half.", "We haven't compared a gradient at W with measurement, so the known error doesn't cover it.", "The remaining notes are on the crystal's structure and ground state.", "The gap in r²SCAN+rVV10 is typically 20 to 30% too narrow, by our tests."], "caution": "Some of these results are doubtful; see the notes after them.", "structure": {"cell": {"a": 8.718, "b": 5.022, "c": 4.888, "beta": 97.68}, "sites": [["W", "2a", 0, 0, 0], ["B", "4i", 0.3392, 0, 0.2285], ["O", "4i", 0.185, 0, 0.2549], ["O", "8j", 0.0847, 0.2653, 0.7897]], "relaxed_in": "r²SCAN+rVV10", "starting_structure": "a calculated one from the Alexandria database"}, "values": {"sites": {"W": {"Vzz_1e21_V_per_m2": 13.4, "asymmetry": 0.15}, "B": {"Vzz_1e21_V_per_m2": 2.63, "asymmetry": 0.04, "Vzz_axis": "at 89° to its shortest bond (to O)", "isotope": "11B", "quadrupole_coupling_size_MHz": 2.58, "highest_NQR_line_MHz": 1.29}, "O1": {"Vzz_1e21_V_per_m2": 6.63, "asymmetry": 0.81, "isotope": "17O", "quadrupole_coupling_size_MHz": 4.1, "highest_NQR_line_MHz": 1.12}, "O2": {"Vzz_1e21_V_per_m2": 7.15, "asymmetry": 0.7, "isotope": "17O", "quadrupole_coupling_size_MHz": 4.43, "highest_NQR_line_MHz": 1.23}}}, "ground_state": {"method": "r²SCAN+rVV10", "program": "dft", "energy_above_hull_meV_per_atom": 126, "magnetic_order": "none"}, "notes_on_the_results": {"notes": ["By Löwdin's projections, B's p orbital along the axis of Vzz holds 0.48 electrons, and the two across it 0.62 each on average. These counts move charge from anions to cations, so they compare only between sites with like neighbours, and to about 0.03 electron. In our tests an imbalance of under 0.2 electron followed the gradient poorly.", "Where the asymmetry is near 1, Vzz's sign and axis say little."]}, "run_times": {"this_property": ["r²SCAN+rVV10 single point with electric field gradients (9 atoms, 360 k-points): 12 s on 4 vCPUs (AMD EPYC).", "r²SCAN+rVV10 single point (9 atoms, 360 k-points): 14 s on 4 vCPUs (AMD EPYC).", "Together these used 1.7 vCPU-minutes."]}}